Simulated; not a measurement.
{"formula": "Sc5Si2Te2", "space_group": "Cmce", "property": "electric field gradients and quadrupole couplings", "method": {"name": "r²SCAN", "program": "dft", "known_error": "In our tests on 74 crystals, none a known magnet or with a U, 83 quadrupole couplings lay typically 10% from the measured ones, but small ones can be far off, and in four salts with nearly degenerate d orbitals Fe's Mössbauer splittings were mostly 1.6 to 3 times too large."}, "notes": ["The gradients are for atoms at rest. Vzz is the tensor's principal value of largest size. A coupling is the size of eQVzz/h, for the isotope's tabulated quadrupole moment Q (Stone, IAEA, INDC(NDS)-0833, 2021). A site's number counts its element's sites in the structure's order.", "Spin–orbit coupling is left out, which can move the gradients at and beside Te. In our tests it moved some heavy elements' by next to nothing, and Bi's in Bi₂Se₃ by over half.", "The gradients are those of the magnetic state, whose order, uneven filling of the orbitals or slight distortion can give a site a gradient or an asymmetry that the structure's symmetry forbids. Where it makes a site's atoms differ, the largest is given. An NQR line leaves out the hyperfine field of that order, which would split it.", "The remaining notes are on the crystal's structure and ground state.", "r²SCAN can give a metal moments that are too large, or that the real one lacks, and can choose the wrong order."], "caution": "Some of these results are doubtful; see the notes after them.", "values": {"sites": {"Sc1": {"Vzz_1e21_V_per_m2": 4.72, "asymmetry": 0.19, "Vzz_axis": "along a (towards a neighbouring Te)", "isotope": "45Sc", "quadrupole_coupling_size_MHz": 25.1, "highest_NQR_line_MHz": 5.36}, "Sc2": {"Vzz_1e21_V_per_m2": 0.86, "asymmetry": 0.39, "Vzz_axis": "at 84° to its shortest bond (to Si)", "isotope": "45Sc", "quadrupole_coupling_size_MHz": 4.57, "highest_NQR_line_MHz": 0.963}, "Si": {"Vzz_1e21_V_per_m2": 2.57, "asymmetry": 0.18}, "Te": {"Vzz_1e21_V_per_m2": 3.56, "asymmetry": 0.95}}}, "structure": {"cell": {"a": 14.37, "b": 7.334, "c": 7.324}, "sites": [["Sc", "4a", 0, 0, 0], ["Sc", "16g", 0.1217, 0.1647, 0.3331], ["Si", "8f", 0, 0.1297, 0.6278], ["Te", "8d", 0.2063, 0, 0]], "relaxed_in": "r²SCAN", "starting_structure": "a calculated one from the Alexandria database"}, "ground_state": {"method": "r²SCAN", "program": "dft", "energy_above_hull_meV_per_atom": 1, "magnetic_order": "ferromagnetic"}, "notes_on_the_results": {"notes": ["At Si and Te, a coarser mesh of k-points may change the gradient by up to a quarter, or by 0.04 × 10²¹ V/m² where it is small.", "Where the asymmetry is near 1, Vzz's sign and axis say little."]}, "run_times": {"this_property": ["r²SCAN single point with electric field gradients, 2 runs (18 atoms, spin-polarised): 49 s (256 k-points) and 1.8 min (560 k-points) on 16 vCPUs (AMD EPYC)."]}}